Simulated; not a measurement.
{"formula": "Sc8ZnGa2", "space_group": "C2/m", "property": "magnetic ground state among collinear orders", "method": {"name": "r²SCAN", "program": "dft", "known_error": "On metals with no moment on V to Ni or in an f shell in our tests, it told rightly whether a magnet has a net moment or is an antiferromagnet in 4 of 7, gave moments to 7 of 18 that have no magnetic order, and made weak magnets' moments several times too large. Its competing phases and elements may have used any of our builds. Put on one zero, their energies agreed within 0.13 meV per atom in nine of ten, but about one magnetic run in fifty ended in another state."}, "notes": ["The moments are spins alone, and a site's is that within a sphere whose radius is about 0.4 of its atom's shortest bond.", "A label such as Sc1 counts that element's sites, in the structure's order."], "caution": "Some of these results are doubtful; see the notes after them.", "values": {"magnetic_order": "antiferromagnetic", "kind_of_order_is_decided_in_this_method": true, "net_moment_μB_per_formula_unit": 0.0, "site_moments_μB": {"Sc1": [0.23, -0.23], "Sc2": [0.25, -0.25], "Sc3": [0.22, -0.22], "Sc4": [0.09, -0.09]}, "list_of_orders": [{"order": "the ground state's order (spins opposed in all of the Sc1–Sc1 pairs at 3.27 Å, all of the Sc2–Sc2 pairs at 5.50 Å and none at 6.23 Å)", "energy_meV_per_magnetic_atom": -5.2}, {"order": "spins opposed in all of the Sc2–Sc2 pairs at 5.50 Å and all at 6.23 Å (0.2 μB on only 1/3 of the Sc)", "energy_meV_per_magnetic_atom": -0.4}, {"order": "spins opposed in none of the Sc2–Sc2 pairs at 5.50 Å and all at 6.23 Å (0.2 μB on only 1/3 of the Sc)", "energy_meV_per_magnetic_atom": 0.0}, {"order": "parallel spins (0.2 μB on only 1/3 of the Sc)", "energy_meV_per_magnetic_atom": 0}]}, "structure": {"cell": {"a": 16.966, "b": 4.647, "c": 6.259, "beta": 105.46}, "sites": [["Sc", "4i", 0.0923, 0, 0.4639], ["Sc", "4i", 0.1591, 0, 0.9705], ["Sc", "4i", 0.2944, 0, 0.6926], ["Sc", "4i", 0.4766, 0, 0.2257], ["Zn", "2a", 0, 0, 0], ["Ga", "4i", 0.316, 0, 0.267]], "relaxed_in": "r²SCAN", "starting_structure": "a calculated one from the Alexandria database"}, "ground_state": {"method": "r²SCAN", "program": "dft", "energy_above_hull_meV_per_atom": 68}, "notes_on_the_results": {"notes": ["By their coarse meshes of k-points, the list's energies can be several meV off.", "Spins are parallel out to 3.23 Å, and opposed in all of the Sc1–Sc1 pairs at 3.28 Å and in none of the Sc1–Sc3 pairs at 3.32 Å. DFT often gives a metal weak moments that the real one lacks, so this one's may not be real.", "This is the lowest state found from 13 collinear starts. The list's distances and energies, per magnetic atom, are from rougher runs with fewer k-points, on the structure relaxed from parallel spins. With the two compared states relaxed and with the full k-points, this state lies 5.5 meV per magnetic atom below parallel spins. The list leaves out the state without moments, which lies at +4.8. The atoms that count as magnetic here are 3/4 of the Sc."]}}